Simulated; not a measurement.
{"formula": "BaCa2BiAs", "space_group": "P4mm", "property": "electric field gradients and quadrupole couplings", "method": {"name": "r²SCAN+rVV10", "program": "dft", "known_error": "In our tests on 74 crystals, 83 quadrupole couplings of various elements lay typically 10% from the measured ones, and within 25% four times in five, though small ones can be far off."}, "notes": ["The gradients are for atoms at rest. Vzz is the tensor's principal value of largest size. A coupling is the size of eQVzz/h, for the isotope's tabulated quadrupole moment Q (Stone, IAEA, INDC(NDS)-0833, 2021, and for Bi arXiv:2503.19488). The gradients are calculated with harder PAW data than usual, which can change the gradients at elements other than Bi by about a tenth.", "Spin–orbit coupling is left out, which can move the gradients at and beside Bi. In our tests it moved some heavy elements' by next to nothing, and Bi's in Bi₂Se₃ by over half.", "The remaining notes are on the crystal's structure and ground state.", "Without spin–orbit coupling, the gap in r²SCAN+rVV10 of a compound of Pb, Bi or Po can be far wider than the real one, as it is in PbTe and Bi₂Te₃.", "With spin–orbit coupling a gap in r²SCAN+rVV10 is usually too narrow, so it needn't be nearer the real one than the gap without."], "values": {"sites": {"Ba": {"Vzz_1e21_V_per_m2": -6.72, "asymmetry": 0.0, "isotope": "137Ba", "quadrupole_coupling_size_MHz": 38.4, "highest_NQR_line_MHz": 19.2}, "Ca": {"Vzz_1e21_V_per_m2": -4.92, "asymmetry": 0.22, "isotope": "43Ca", "quadrupole_coupling_size_MHz": 4.85, "highest_NQR_line_MHz": 1.03}, "Bi": {"Vzz_1e21_V_per_m2": 3.0, "asymmetry": 0.0, "Vzz_axis": "along c", "isotope": "209Bi", "quadrupole_coupling_size_MHz": 30.6, "highest_NQR_line_MHz": 5.1}, "As": {"Vzz_1e21_V_per_m2": 5.11, "asymmetry": 0.0, "isotope": "75As", "quadrupole_coupling_size_MHz": 38.4, "highest_NQR_line_MHz": 19.2}}}, "structure": {"cell": {"a": 5.318, "c": 7.054}, "sites": [["Ba", "1a", 0, 0, 0], ["Ca", "2c", 0.5, 0, 0.4284], ["Bi", "1b", 0.5, 0.5, 0.1457], ["As", "1a", 0, 0, 0.5571]], "relaxed_in": "r²SCAN+rVV10", "starting_structure": "a calculated one from the Alexandria database"}, "ground_state": {"method": "r²SCAN+rVV10", "program": "dft", "energy_above_hull_meV_per_atom": 101, "magnetic_order": "none"}, "notes_on_the_results": {"notes": ["By Löwdin's projections, Bi's p orbital along the axis of Vzz holds 1.42 electrons, and the two across it 1.38 each on average. These counts move charge from anions to cations, so they compare only between sites with like neighbours, and to about 0.03 electron. In our tests an imbalance of under 0.2 electron followed the gradient poorly."]}, "run_times": {"this_property": ["r²SCAN+rVV10 single point with electric field gradients (5 atoms, 192 k-points, 800 eV cutoff): 42 s on 4 vCPUs (AMD EPYC).", "r²SCAN+rVV10 single point (5 atoms, 192 k-points): 16 s on 4 vCPUs (AMD EPYC).", "Together these used 3.9 vCPU-minutes."]}}